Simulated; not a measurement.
{"material": "amorphous SiO₂/largely crystalline HfO₂ with an oxide layer of 75% Gd and 25% Zr", "family": "dipole layers between amorphous silica and largely crystalline hafnia", "design": {"dopant": "Zr", "codopant": "Gd", "share": 75}, "added_cations_1e14_per_cm2": {"Gd": 5.44, "Zr": 1.81}, "method": "Learned potentials made this structure. NEP89 quenched the two films, and PET-MAD relaxed them, and then, with every mass set to 25 u, melted the middle of the stack at 5000 K, held it at 3200 K for 4.5 ps, cooled it to 1400 K in 9 ps and then to 100 K, and relaxed it. r²SCAN in VASP at 420 eV (PAW, Γ point, dipole correction) then relaxed it for up to 12 steps, towards 0.12 eV/Å. Atoms tagged 0 stayed where the potentials put them, and those tagged 2 moved as one body. A threshold shift is the vacuum step of a blank, which is the same stack with a layer of HfO₂, less this stack's. The learned potential is poor for open 4f shells, so it melted Y in place of Gd, and only the DFT relaxation tells the two apart. There Gd is trivalent, with its 4f electrons held in the core, so their levels are left out of the gap. Our DFT code has no PAW file of Eu, Gd or Yb with 4f in the core, so VASP calculated these cells. The undoped ones are our DFT code's.", "check_against_measurements": "This method missed its check: for six elements, differences between mean shifts were 0.32 V off, where 0.25 was allowed and predicting no change gives 0.44. That supports a large change's direction, and not its size. The other quantities are unchecked. Measured with Gd alone, in other stacks: about −0.35 V from a cap of unknown dose, though +0.11 V without the gate's silicon overlayer (Caraveo-Frescas et al., Applied Physics Letters, 2012). No measured shift was compared for Zr.", "limits": "There is no silicon channel, gate metal or fixed charge, and the layer was put at the interface by hand. The potentials have no explicit long-range electrostatics. PET-MAD's energies favour large dipoles more than r²SCAN's do, so it probably exaggerates differences between layers. The slab's free faces can set its gap. The melt's height is fixed by an assumed volume for each oxide, which the added thickness mostly repeats.", "note": "This is one small glass. Its step scatters from glass to glass by 0.6 to 1.2 V, depending on the layer, so only the mean of many is a prediction. A state's shares are of its weight inside VASP's PAW spheres, and another division would give other shares.", "zero_of_the_shifts": "The blank only adds HfO₂ to HfO₂, which should shift nothing, yet its vacuum step lies 0.26 ± 0.05 V from that of the stack with no layer, for an unknown cause. So the zero of these shifts is unsure by about that much, and those from the blank were mostly more negative than the measured ones. This layer's mean shift is negative from the blank and positive from the stack with no layer, so the calculation doesn't show which way it moves a threshold.", "threshold_shift_of_all_cells_V": {"mean": -0.244, "standard_error": 0.07, "cells": 128, "mean_from_the_stack_with_no_layer": 0.021}, "r2SCAN": {"vacuum_step_hafnia_less_silica_eV": -1.227, "slab_gap_eV": 4.564, "highest_filled_state_shares": {"Si": 0.0, "O": 0.95, "Hf": 0.05, "Gd": 0.0, "Zr": 0.0}, "lowest_empty_state_shares": {"Si": 0.0, "O": 0.14, "Hf": 0.47, "Gd": 0.17, "Zr": 0.21}, "threshold_shift_V": -1.078, "largest_force_left_eV_per_angstrom": 0.071, "dopants": {"Gd": {"effective_coordination_number": 5.38, "oxygen_bond_angstrom": 2.302, "share_of_its_oxygens_on_Si": 0.6, "share_of_its_oxygens_on_Hf": 0.44}, "Zr": {"effective_coordination_number": 4.93, "oxygen_bond_angstrom": 2.07, "share_of_its_oxygens_on_Si": 0.8, "share_of_its_oxygens_on_Hf": 0.2}}, "Si_O_Si_bridges": 38, "oxygens_on_one_Si": 20, "O_O_bonds": 0}, "structure_from_the_learned_potentials": {"cell_angstrom": [10.5, 10.5, 29.0], "elements": "Si O Si Si Si O O Si O O Si O O O O O Si O Si O O O O Si O Si Si O O O O Si O O O Si Si Si O O O Si Si Si Si O Si O O O O O O Si O O Si O O O O O O O O O Si O O Si O O Hf Hf O O O O Hf O Hf O O O O O O O Hf O O O O Hf Hf O O O Hf Hf O O Hf Hf O O O Hf O O O O O O O Hf Hf O Hf O O O O O O O O Hf O Hf O Hf Hf O O Hf O Hf O Hf O Hf Hf O Gd O O O Gd Gd O O Gd O O Gd O O O O O Zr Zr Gd O", "tags": "000101000001100001110101011000110100001110110110101011000011010011101011212221211122111211212222122122212211221122212211112211121211211221221111111111111111111111111", "positions_angstrom": [[4.517, 4.554, 6.096], [3.075, 4.313, 6.789], [4.161, 9.939, 6.113], [9.453, 8.025, 12.492], [8.043, 7.101, 6.179], [4.171, 0.038, 10.075], [4.951, 3.144, 5.44], [3.866, 0.668, 8.594], [1.1, 3.578, 8.456], [8.564, 9.489, 8.545], [5.426, 1.963, 6.456], [0.331, 9.882, 10.152], [2.754, 9.45, 11.85], [9.339, 2.092, 8.184], [1.422, 2.11, 6.349], [8.844, 5.83, 5.582], [1.598, 0.598, 6.929], [8.888, 8.296, 13.976], [1.159, 1.457, 13.476], [8.705, 8.759, 11.218], [9.036, 8.365, 6.241], [6.124, 4.21, 14.42], [6.899, 2.22, 7.022], [7.371, 4.883, 15.152], [2.257, 0.732, 8.408], [5.659, 6.623, 11.043], [9.532, 8.88, 9.781], [7.51, 6.721, 7.676], [4.508, 1.939, 7.81], [8.569, 0.456, 6.287], [7.743, 3.885, 16.377], [3.585, 6.086, 13.155], [5.689, 4.797, 7.203], [7.105, 6.134, 11.632], [2.621, 10.382, 5.894], [6.006, 6.187, 7.975], [9.541, 4.578, 6.298], [8.461, 1.982, 6.803], [5.204, 8.22, 11.084], [5.665, 6.08, 9.523], [4.502, 5.811, 11.837], [9.264, 9.726, 7.077], [3.722, 3.18, 14.465], [2.166, 6.457, 16.93], [1.624, 3.633, 6.903], [2.865, 7.92, 9.875], [1.197, 9.937, 11.517], [5.227, 0.574, 5.642], [10.24, 7.481, 9.472], [0.638, 4.596, 6.038], [4.889, 2.272, 13.72], [5.017, 7.252, 7.254], [2.134, 6.618, 12.689], [3.813, 8.992, 10.62], [9.304, 4.631, 7.931], [4.519, 5.859, 5.105], [5.155, 7.275, 5.628], [0.322, 10.137, 7.122], [0.459, 8.816, 12.509], [1.433, 0.16, 14.441], [6.736, 7.377, 5.244], [8.685, 4.724, 14.141], [4.384, 8.617, 5.207], [4.37, 9.854, 7.753], [3.514, 4.678, 13.936], [9.657, 3.897, 10.37], [6.47, 2.732, 13.694], [8.979, 3.137, 5.781], [1.208, 0.994, 11.934], [10.008, 3.449, 8.816], [3.632, 3.091, 16.1], [7.218, 3.208, 12.32], [3.695, 2.961, 22.375], [1.952, 6.523, 19.827], [8.938, 1.55, 21.89], [3.697, 1.588, 23.849], [1.948, 4.079, 22.073], [3.612, 0.15, 19.916], [0.196, 2.964, 22.37], [7.19, 2.717, 20.214], [5.366, 1.353, 19.752], [1.692, 5.284, 17.981], [5.443, 1.55, 21.889], [3.693, 6.848, 23.82], [2.022, 2.706, 18.286], [1.977, 7.711, 18.069], [5.374, 10.405, 18.198], [1.95, 9.335, 22.061], [5.467, 6.506, 19.719], [5.489, 2.74, 18.242], [7.195, 4.409, 23.893], [0.252, 7.975, 20.105], [3.692, 4.406, 23.895], [0.198, 8.218, 22.341], [5.443, 5.557, 23.459], [8.944, 4.076, 22.078], [7.13, 0.209, 19.99], [3.701, 9.644, 23.879], [8.948, 0.294, 23.467], [0.077, 9.277, 18.384], [5.443, 4.076, 22.083], [0.197, 4.409, 23.888], [7.198, 8.215, 22.345], [3.932, 4.073, 18.014], [0.194, 6.848, 23.813], [5.441, 6.804, 21.867], [3.72, 2.677, 20.228], [8.991, 6.528, 19.763], [5.452, 9.333, 22.064], [1.947, 6.808, 21.863], [1.883, 10.469, 17.985], [3.683, 5.388, 19.662], [7.192, 1.59, 23.85], [0.199, 9.646, 23.879], [0.197, 1.59, 23.84], [8.903, 1.271, 19.789], [3.699, 8.216, 22.343], [7.192, 6.849, 23.822], [7.27, 3.938, 18.509], [3.676, 5.955, 16.694], [7.223, 6.389, 15.614], [8.972, 2.668, 18.335], [8.939, 6.805, 21.864], [7.202, 9.645, 23.884], [7.259, 5.406, 19.965], [3.629, 7.942, 20.143], [0.195, 0.207, 19.889], [1.947, 5.557, 23.452], [9.089, 5.257, 18.101], [7.192, 2.962, 22.376], [0.223, 2.708, 20.233], [7.096, 9.253, 18.497], [8.945, 5.556, 23.454], [4.137, 7.296, 14.099], [7.166, 7.94, 20.154], [5.45, 0.294, 23.468], [1.951, 1.552, 21.888], [0.16, 3.912, 18.525], [8.948, 9.334, 22.062], [1.951, 0.294, 23.465], [7.124, 8.993, 16.411], [1.976, 1.349, 19.806], [3.675, 9.254, 18.365], [5.368, 7.874, 18.224], [1.306, 6.644, 10.634], [0.36, 3.562, 16.427], [7.489, 1.752, 14.533], [5.676, 5.203, 18.051], [8.612, 10.113, 15.364], [1.681, 1.619, 16.37], [8.84, 10.363, 18.208], [9.971, 1.135, 16.089], [2.177, 8.513, 14.452], [0.237, 5.392, 20.044], [1.217, 6.773, 15.678], [5.303, 7.508, 16.004], [9.798, 6.462, 12.123], [8.945, 7.822, 18.217], [3.552, 8.898, 16.267], [10.289, 8.952, 16.343], [2.329, 2.424, 14.062], [8.5, 4.737, 11.928], [9.347, 2.832, 15.379], [9.361, 7.037, 16.138], [10.307, 2.312, 13.656]]}, "structure_after_r2SCAN": {"cell_angstrom": [10.5, 10.5, 29.0], "elements": "Si O Si Si Si O O Si O O Si O O O O O Si O Si O O O O Si O Si Si O O O O Si O O O Si Si Si O O O Si Si Si Si O Si O O O O O O Si O O Si O O O O O O O O O Si O O Si O O Hf Hf O O O O Hf O Hf O O O O O O O Hf O O O O Hf Hf O O O Hf Hf O O Hf Hf O O O Hf O O O O O O O Hf Hf O Hf O O O O O O O O Hf O Hf O Hf Hf O O Hf O Hf O Hf O Hf Hf O Gd O O O Gd Gd O O Gd O O Gd O O O O O Zr Zr Gd O", "tags": "000101000001100001110101011000110100001110110110101011000011010011101011212221211122111211212222122122212211221122212211112211121211211221221111111111111111111111111", "positions_angstrom": [[4.517, 4.554, 6.096], [3.075, 4.313, 6.789], [4.161, 9.939, 6.113], [9.447, 8.055, 12.395], [8.043, 7.101, 6.179], [4.18, 0.09, 10.077], [4.951, 3.144, 5.44], [3.866, 0.668, 8.594], [1.1, 3.578, 8.456], [8.564, 9.489, 8.545], [5.426, 1.963, 6.456], [0.316, 9.858, 10.052], [2.682, 9.544, 11.793], [9.339, 2.092, 8.184], [1.422, 2.11, 6.349], [8.844, 5.83, 5.582], [1.598, 0.598, 6.929], [8.82, 8.308, 13.851], [1.039, 1.684, 13.243], [8.68, 8.754, 11.124], [9.036, 8.365, 6.241], [6.042, 4.406, 14.18], [6.899, 2.22, 7.022], [7.259, 5.102, 14.931], [2.257, 0.732, 8.408], [5.65, 6.699, 11.014], [9.53, 8.853, 9.72], [7.51, 6.721, 7.676], [4.508, 1.939, 7.81], [8.569, 0.456, 6.287], [7.615, 4.119, 16.168], [3.489, 6.245, 12.999], [5.689, 4.797, 7.203], [7.099, 6.265, 11.617], [2.621, 10.382, 5.894], [6.006, 6.187, 7.975], [9.541, 4.578, 6.298], [8.461, 1.982, 6.803], [5.172, 8.288, 11.045], [5.677, 6.098, 9.515], [4.466, 5.882, 11.747], [9.264, 9.726, 7.077], [3.639, 3.361, 14.272], [2.122, 6.677, 16.684], [1.624, 3.633, 6.903], [2.845, 7.997, 9.801], [1.131, 10.026, 11.427], [5.227, 0.574, 5.642], [10.224, 7.463, 9.345], [0.638, 4.596, 6.038], [4.807, 2.45, 13.528], [5.017, 7.252, 7.254], [2.051, 6.716, 12.454], [3.773, 9.048, 10.596], [9.304, 4.631, 7.931], [4.519, 5.859, 5.105], [5.155, 7.275, 5.628], [0.322, 10.137, 7.122], [0.363, 8.981, 12.47], [1.28, 0.397, 14.222], [6.736, 7.377, 5.244], [8.609, 4.907, 13.977], [4.384, 8.617, 5.207], [4.37, 9.854, 7.753], [3.41, 4.872, 13.821], [9.701, 3.915, 10.351], [6.386, 2.907, 13.499], [8.979, 3.137, 5.781], [1.091, 1.118, 11.729], [10.008, 3.449, 8.816], [3.555, 3.266, 15.905], [7.156, 3.347, 12.127], [3.628, 3.295, 22.062], [1.873, 6.817, 19.548], [8.871, 1.884, 21.577], [3.63, 1.923, 23.536], [1.881, 4.413, 21.76], [3.549, 0.486, 19.639], [0.129, 3.298, 22.057], [7.136, 3.028, 19.931], [5.307, 1.637, 19.461], [1.618, 5.538, 17.747], [5.377, 1.884, 21.576], [3.626, 7.182, 23.507], [1.91, 2.977, 18.043], [1.931, 7.959, 17.788], [5.302, 10.684, 17.941], [1.883, 9.669, 21.748], [5.396, 6.8, 19.444], [5.452, 3.005, 17.966], [7.129, 4.743, 23.581], [0.192, 8.288, 19.812], [3.625, 4.74, 23.582], [0.132, 8.553, 22.028], [5.377, 5.891, 23.146], [8.877, 4.41, 21.765], [7.06, 0.522, 19.7], [3.634, 9.979, 23.566], [8.882, 0.628, 23.154], [-0.008, 9.564, 18.111], [5.376, 4.411, 21.77], [0.131, 4.743, 23.575], [7.131, 8.549, 22.032], [3.86, 4.29, 17.857], [0.128, 7.183, 23.5], [5.374, 7.138, 21.554], [3.672, 3.034, 19.876], [8.916, 6.829, 19.486], [5.386, 9.667, 21.751], [1.881, 7.142, 21.55], [1.813, 10.72, 17.766], [3.602, 5.716, 19.406], [7.126, 1.925, 23.538], [0.133, 9.98, 23.566], [0.131, 1.924, 23.527], [8.827, 1.57, 19.497], [3.633, 8.55, 22.03], [7.126, 7.183, 23.509], [7.193, 4.24, 18.258], [3.632, 6.197, 16.469], [7.131, 6.605, 15.388], [8.906, 2.955, 18.044], [8.873, 7.139, 21.551], [7.135, 9.98, 23.572], [7.201, 5.724, 19.69], [3.546, 8.265, 19.861], [0.112, 0.519, 19.604], [1.88, 5.891, 23.139], [9.019, 5.544, 17.829], [7.126, 3.296, 22.063], [0.142, 3.013, 19.952], [7.026, 9.551, 18.225], [8.878, 5.89, 23.141], [4.023, 7.508, 13.874], [7.098, 8.254, 19.87], [5.384, 0.628, 23.155], [1.884, 1.886, 21.575], [0.085, 4.203, 18.266], [8.881, 9.668, 21.749], [1.884, 0.629, 23.152], [7.061, 9.28, 16.158], [1.881, 1.619, 19.529], [3.61, 9.546, 18.117], [5.305, 8.165, 17.969], [1.334, 6.543, 10.399], [0.277, 3.843, 16.182], [7.41, 1.96, 14.36], [5.581, 5.456, 17.851], [8.585, 10.321, 15.058], [1.613, 1.844, 16.12], [8.768, 10.639, 17.952], [9.904, 1.366, 15.897], [2.073, 8.76, 14.287], [0.156, 5.703, 19.769], [1.163, 6.959, 15.433], [5.246, 7.795, 15.742], [9.835, 6.519, 11.995], [8.872, 8.117, 17.954], [3.489, 9.225, 16.041], [10.284, 9.176, 16.09], [2.26, 2.617, 13.79], [8.496, 4.832, 11.831], [9.24, 3.06, 15.234], [9.328, 7.195, 15.917], [10.201, 2.556, 13.454]]}, "run_times": ["melt and quench of 2 cells with the learned potential PET-MAD, 64 runs (165 atoms): 2,067 to 12,737 s each on 4 vCPUs (AMD EPYC, Intel Xeon).", "r²SCAN relaxation in VASP, 128 runs (165 atoms): 1,001 to 4,158 s each on 16 vCPUs (AMD EPYC, Intel Xeon).", "HSE06 single point in VASP, 4 runs (165 atoms): 1,374 to 1,859 s each on 16 vCPUs (AMD EPYC, Intel Xeon)."]}